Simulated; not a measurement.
{"formula": "Ag3CuS2", "space_group": "I4_1/amd", "property": "relaxed structure and ground state", "method": {"name": "r²SCAN", "program": "dft", "in_general": "The crystal is relaxed with density functional theory in a plane-wave PAW code, using r²SCAN, a meta-GGA functional, with spin. DFT starts from a learned potential's guess (PET-MAD or PET-OMat) where that lies near the starting structure, and from the starting structure too where the guess goes far. A few collinear magnetic orders are tried wherever a moment survives, and the relaxation keeps the starting symmetry unless such an order lowers it. All this is at 0 K, for perfectly ordered crystals, without zero-point energy, spin–orbit coupling, a Hubbard U or long-range dispersion forces."}, "structure": {"origin_choice": 2, "cell": {"a": 8.537, "c": 12.064}, "sites": [["Ag", "8c", 0, 0, 0], ["Ag", "16g", 0.3153, 0.5653, 0.875], ["Cu", "8e", 0, 0.25, 0.2245], ["S", "16h", 0, -0.0023, 0.2131]], "relaxed_in": "r²SCAN", "starting_structure": "a measured one from the Crystallography Open Database", "before_relaxation": {"space_group": "I4_1/amd", "origin_choice": 2, "cell": {"a": 8.671, "c": 11.757}, "sites": [["Ag", "8c", 0, 0, 0], ["Ag", "16g", 0.3119, 0.5619, 0.875], ["Cu", "8e", 0, 0.25, 0.2153], ["S", "16h", 0, 0.001, 0.2125]]}}, "values": {"volume_Å3_per_atom": 18.32, "density_g_per_cm3": 6.82, "formation_energy_eV_per_atom": -0.129, "cohesive_energy_eV_per_atom": 3.2, "band_gap_eV": 0.47, "least_direct_gap_eV": 0.47, "magnetic_order": "none"}, "measured": ["Measured at an unlisted temperature: a = 8.671 Å and c = 11.757 Å (Baker et al., Australian Journal of Chemistry, 1992; COD 9012598). The relaxed volume is 0.5% smaller. In the measured cell, the relaxed fractional coordinates put every atom within 0.11 Å of its measured place. One Ag atom's 2 nearest Cu in the measured crystal lie at a mean of 2.97 Å, and in the relaxed one the same atoms lie at a mean of 2.88 Å. Either the calculation or the measurement may be at fault, since published coordinates are often much less sure than the cell."], "notes_on_the_results": {"notes": ["Relaxed Ag₃CuS₂: space group I4_1/amd, 24 atoms in the primitive cell, 18.32 Å³ per atom, 6.82 g/cm³", "Neighbours: Ag1 has 6 S (2 at 2.57 and 4 at 3.04 Å, the nearest two 180° apart) and 4 Ag at 3.14 Å [AgS₆ octahedron, uneven bonds, angles 81 to 99°]. Ag2 has 4 S (2 at 2.58 and 2 at 2.95 Å), 4 Cu (2 at 2.88 and 2 at 3.34 Å) and 6 Ag (2 at 3.14, 2 at 3.15 and 2 at 3.22 Å). Cu has 2 S at 2.16 Å (173° apart) and 8 Ag (4 at 2.88 and 4 at 3.34 Å). S has 1 Cu at 2.16 Å and 7 Ag (3 at 2.57 to 2.58 and 4 at 2.95 to 3.04 Å). The shortest Cu–Cu distance is 3.63 Å.", "Formation energy: −0.129 eV per atom, from fcc Ag (space group Fm-3m), fcc Cu (space group Fm-3m) and orthorhombic S₈ (space group Fddd).", "Magnetism: no moments survive from a start with parallel spins.", "Band gap (r²SCAN): 0.47 eV, direct, at Γ."]}, "run_times": {"this_calculation": ["r²SCAN single point, 3 runs (24 atoms): from 25 s (5×5×5 k-mesh) to 37 s (128 k-points) on 4 vCPUs (AMD EPYC), summing to 88 s.", "r²SCAN relaxation (24 atoms, 75 k-points, 7 steps): 22 s on 16 vCPUs (AMD EPYC).", "r²SCAN single point with band energies (24 atoms, 75 k-points, bands at 59 k-points): 31 s on 16 vCPUs (AMD EPYC).", "r²SCAN single point with band energies (24 atoms, 75 k-points, bands at 3 k-points): 21 s on 4 vCPUs (AMD EPYC).", "Together these used 21 vCPU-minutes."]}}